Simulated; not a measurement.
{"formula": "Sr2N", "space_group": "P-3m1", "property": "one free layer's structure and bands, and the energy to peel it off the crystal", "method": {"name": "r²SCAN+rVV10", "program": "dft", "known_error": "In our tests its exfoliation energies lay within the wide scatter of measurements for three crystals and 35% under the one measurement for a fourth, and of gapless layers only graphene has been compared, whose work function it put 0.3 eV too low."}, "notes": ["The layer's values leave out spin–orbit coupling.", "The layer was relaxed with about 14 Å of vacuum between its images, keeping its symmetry, and wasn't tested for distortions or unstable vibrations. Its cell is converged to about 0.3% by its stress, with any steps made between relaxations in fixed cells.", "The space group and the ground state are the bulk crystal's, as are the sizes of the errors in the later notes, though their warnings about the method hold for the layer too."], "caution": "Some of these results are doubtful; see the notes after them.", "structure": {"free_layer": {"layer_group_in_its_standard_setting": "p-3m1", "cell": {"a": 3.83, "b": 3.83, "gamma": 120.0}, "columns": ["element", "x", "y", "height_Å"], "atoms": [["Sr", 0.3333, 0.6667, -1.366], ["Sr", 0.6667, 0.3333, 1.366], ["N", 0.0, 0.0, 0.0]], "relaxed_in": "r²SCAN+rVV10"}, "bulk_crystal": {"cell": {"a": 3.816, "c": 6.985}, "sites": [["Sr", "2d", "1/3", "2/3", 0.1953], ["N", "1a", 0, 0, 0]], "relaxed_in": "r²SCAN+rVV10", "starting_structure": "a calculated one from the Open Quantum Materials Database"}}, "values": {"exfoliation_energy_meV_per_Å2": 62.0, "exfoliation_energy_meV_per_atom": 260, "exfoliation_energy_from_a_better_stacking_meV_per_Å2": 62.5, "layer_band_gap_eV": 0.0, "layer_states_at_fermi_level_per_eV_per_atom": 0.53, "layer_work_function_eV": 3.57, "layer_magnetic_order": "none", "layer_thickness_between_outermost_nuclei_Å": 2.73, "layer_strain_when_freed_percent": 0.4, "layer_spacing_in_the_crystal_Å": 6.99, "shortest_contact_between_layers_Å": 4.79}, "ground_state": {"method": "r²SCAN+rVV10", "program": "dft", "energy_above_hull_meV_per_atom": 0, "magnetic_order": "none"}, "notes_on_the_results": {"notes": ["Those differ slightly, which adds to the error of any difference between the runs, and can by itself fail a check.", "By an estimate from runs of rigid layers, the crystal would gain 0.6 meV/Å² by sliding its layers to another stacking.", "The shortest contact between the crystal's layers is Sr–Sr, which may be partly a chemical bond, unlike those in the van der Waals crystals of our tests."]}, "run_times": {"this_property": ["r²SCAN+rVV10 single point, 3 runs (3 atoms, 2,250 k-points): 12 to 29 s each on 4 vCPUs (AMD EPYC), summing to 58 s.", "r²SCAN+rVV10 single point (3 atoms, 2,250 k-points): 13 s on 16 vCPUs (AMD EPYC).", "r²SCAN+rVV10 single point, 2 runs (3 atoms, 225 k-points, cell with vacuum): 11 to 12 s each on 4 vCPUs (AMD EPYC).", "r²SCAN+rVV10 relaxation in a fixed cell, 3 runs (3 atoms, 225 k-points, cell with vacuum, 3 steps): 23 to 33 s each on 4 vCPUs (AMD EPYC), summing to 81 s.", "r²SCAN+rVV10 single point with band energies (3 atoms, 225 k-points, bands at 141 k-points, cell with vacuum): 26 s on 4 vCPUs (AMD EPYC).", "Together these used 16 vCPU-minutes."]}}